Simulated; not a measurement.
{"formula": "C22H24O16Pr2", "space_group": "P-1", "property": "orbital make-up of the electronic states", "method": {"name": "r²SCAN+rVV10, with Löwdin's projections of the states", "program": "our DFT code", "known_error": "In our tests on 61 crystals, our DFT code and VASP agreed within 0.05 eV on a centre and 1 point on a share nine times in ten, but another choice of orbitals often changes a share by 10 to 60% of itself, and typically moves a centre by 0.1 eV, or by 0.3 for an early metal's d and 0.7 for a metal's p."}, "notes": ["Our DFT code projects the states on free atoms' orbitals, made orthogonal by Löwdin's method, and our own script averages over energy, so counts and shares are approximate.", "A shell's centre is the mean energy of the middle 80% of its filled states, over all its element's atoms, and its marks are the means around their 10% and 90% points. Its count includes its share of the bonds, so a formally empty shell has one too.", "What a shell has below the lowest energy that is counted, as in the 2s bands of N, O and F, is left out, so its count can be short.", "Energies are from the valence-band top, and states are counted down to −12 eV. A shell may have gaps between its marks, so its centre is a mean and needn't be a level. Weight in a distant band can pull a mark far out, and the centre too.", "The shares of the highest filled and the lowest empty state are means over any states that are degenerate with them. Those within 0.3 eV can differ, since a flatter band nearby can outweigh that state.", "The rest of the states lies in shells that aren't named, such as most elements' outer s, or in no orbital, as between the atoms. Most metals' empty p shells aren't projected on, so their neighbours' counts and shares take in part of that weight.", "The d shell of Pr is wide enough to take in part of the neighbours' states, so its weight in the filled states can be too high.", "The remaining notes are on the crystal's structure and ground state.", "Pr is calculated as trivalent, with its 4f electrons held in the core, so their moment and levels are left out. Its PAW file is pslibrary's, regenerated with an added f projector that was set by agreement with VASP.", "Pr's filled 4f level can really lie above the anions' bands, and narrow the gap greatly.", "The gap in r²SCAN+rVV10 is usually too narrow, unless a real 4f level lies inside it."], "caution": "The crystal's structure or ground state is in some doubt; see the notes after the results.", "structure": {"cell": {"a": 6.961, "b": 9.905, "c": 10.715, "alpha": 97.22, "beta": 110.5, "gamma": 105.23}, "sites": [["Pr", "2i", 0.2544, 0.4106, 0.0721], ["H", "2i", 0.0371, 0.6658, 0.6965], ["H", "2i", 0.1075, 0.8637, 0.01], ["H", "2i", 0.0336, 0.8644, 0.2906], ["H", "2i", 0.107, 0.3975, 0.5696], ["H", "2i", 0.1452, 0.5868, 0.4386], ["H", "2i", 0.2224, 0.7709, 0.1054], ["H", "2i", 0.1866, 0.831, 0.5276], ["H", "2i", 0.2919, 0.658, 0.6991], ["H", "2i", 0.2438, 0.1193, 0.9252], ["H", "2i", 0.431, 0.2384, 0.9079], ["H", "2i", 0.3621, 0.3194, 0.4451], ["H", "2i", 0.4138, 0.0417, 0.7229], ["C", "2i", 0.0145, 0.4721, 0.5649], ["C", "2i", 0.1053, 0.1249, 0.2148], ["C", "2i", 0.1345, 0.5956, 0.6961], ["C", "2i", 0.1365, 0.9563, 0.3768], ["C", "2i", 0.1737, 0.5367, 0.8221], ["C", "2i", 0.1878, 0.0941, 0.3532], ["C", "2i", 0.2224, 0.9381, 0.5094], ["C", "2i", 0.3205, 0.2123, 0.463], ["C", "2i", 0.3511, 0.0565, 0.6195], ["C", "2i", 0.3982, 0.1948, 0.5963], ["C", "2i", 0.4736, 0.6738, 0.2909], ["O", "2i", 0.075, 0.9523, 0.8774], ["O", "2i", 0.0363, 0.5157, 0.8764], ["O", "2i", 0.0884, 0.7939, 0.0667], ["O", "2i", 0.2264, 0.2376, 0.2016], ["O", "2i", 0.3505, 0.2176, 0.966], ["O", "2i", 0.3425, 0.5016, 0.8727], ["O", "2i", 0.4042, 0.6854, 0.1658], ["O", "2i", 0.4363, 0.5519, 0.3169]], "relaxed_in": "r²SCAN+rVV10", "starting_structure": "a measured one from the Crystallography Open Database"}, "values": {"filled_shells": {"Pr 5d": {"electrons_per_atom": 1.1, "centre_eV": -3.73, "lower_mark_eV": -7.3, "upper_mark_eV": -1.1}, "H 1s": {"electrons_per_atom": 0.6, "centre_eV": -5.31, "lower_mark_eV": -9.1, "upper_mark_eV": -2.3}, "C 2p": {"electrons_per_atom": 2.6, "centre_eV": -4.48, "lower_mark_eV": -8.9, "upper_mark_eV": -0.8}, "O 2p": {"electrons_per_atom": 4.8, "centre_eV": -3.18, "lower_mark_eV": -7.2, "upper_mark_eV": -0.7}}, "shares_within_0.3_eV_of_the_valence_band_top_percent": {"C 2p": 50, "O 2p": 48, "Pr 5d": 1, "the rest": 1}, "shares_within_0.3_eV_of_the_conduction_band_bottom_percent": {"C 2p": 78, "O 2p": 17, "Pr 5d": 1, "H 1s": 1, "the rest": 4}, "shares_of_the_highest_filled_state_percent": {"C 2p": 66, "O 2p": 32, "Pr 5d": 1, "the rest": 1}, "shares_of_the_lowest_empty_state_percent": {"C 2p": 77, "O 2p": 16, "Pr 5d": 2, "the rest": 4}}, "ground_state": {"method": "r²SCAN+rVV10", "program": "our DFT code", "energy_above_hull_meV_per_atom": 113, "magnetic_order_without_4f_moments": "none"}, "notes_on_the_results": {"notes": ["The remaining notes are on the crystal's structure and ground state.", "The crystal's relaxation moved far from the starting structure."]}, "run_times": {"this_property": ["Our DFT code, r²SCAN+rVV10 single point with density of states (64 atoms, 36 k-points, 324-point k-mesh for the density of states): 3.6 min on 16 vCPUs (AMD EPYC)."]}}